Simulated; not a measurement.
{"pair": "Fe–Au", "atomic_numbers": [26, 79], "series": ["Short-range repulsion between Fe and another atom", "Short-range repulsion between Au and another atom"], "about": "The energy of two neutral atoms as they're pushed together, over that of the separate atoms in the same method. It sets how an ion scatters and slows in plasma etching, sputtering and implantation. Each value is that of the lowest electronic state found with the nuclei at rest. A real collision can be too fast to stay in that state, and can eject electrons, and in a solid the neighbours change the last few eV.", "method": "All-electron calculations in PySCF, spin-unrestricted, with scalar relativity (spin-free X2C), Gaussian nuclei, density fitting and no spin–orbit coupling. The basis is Dyall's uncontracted all-electron triple-zeta one, to which we added even-tempered diffuse functions, and d and f functions in its gaps. It has no counterpoise correction. Of the functionals, r²SCAN is the main one, and only ωB97M-V has a term for dispersion.", "search": "At each distance r²SCAN searched the spins and the numbers of filled σ, π, δ and φ orbitals, in the like double-zeta basis, with real orbitals and the symmetry C2v. It moved one electron at a time, tried the neighbouring distances' configurations and orbitals, and tried opposite spins on the two atoms. The other methods ranked up to twelve of its configurations within 2 eV of its lowest, in that basis. Its own lowest few and each of theirs were then run in the triple-zeta basis, where each method gives its lowest. They all start from r²SCAN's orbitals, so they can miss a state that it puts higher or lacks, as where Hartree–Fock would part the two spins further, or slide into another of the same symmetry. No solution's stability was tested, so one may be a saddle point, and too high. For each free atom, up to eight within 2 eV were run in every method. A d-block atom was also run from every high-spin filling of its s and d orbitals, and of their hybrids. Under about 100 eV, Hartree–Fock then made a like search of its own for the pair, and gives the lower of its two results. MP2 and CCSD(T) weren't run on that search's states.", "correlated_methods": "CCSD(T) is unrestricted MP2 in the triple-zeta basis, plus the difference between CCSD(T) and MP2 in the double-zeta one, without its highest empty orbitals. For the pair it's the lowest over the configurations that are lowest in r²SCAN, ωB97M-V or MP2. A run with an amplitude over 0.6 has broken down, and isn't counted, for the pair or for an atom. CCSD(T) also needs the same Hartree–Fock determinant in both bases. So under 100 eV it isn't given where a jump in the difference between their MP2 correlation energies suggests otherwise, as at about 0.2% of points. MP2 and CCSD(T) correlate the outer 19 of the 105 electrons, and are given only at distances where a gap still lies between those and the rest. In MP2 tests of four heavy pairs that freeze shallow shells, that raised the repulsion by up to 4% at 20 to 110 eV, and by up to 16% at a few eV.", "formulas": "ZBL, Kr–C and Molière aren't calculations of this pair. They're the general screened Coulomb formulas that simulators of sputtering and implantation use, with the last two on Firsov's screening length, as in SDTrimSP's manual (Mutzke et al., report IPP 2019-02).", "numerical_checks": "A sample of 89 pairs was searched again, about twice as widely. Atoms with open d shells are the hardest to search, and there is one such atom in 39 of those pairs, and two in 14. Of the sample's 1845 distances, the second search was over 0.05 eV lower at 5 (at worst by 0.08 eV, for Mg–La at 2.2 Å, or 4% of its energy of 2.11 eV), and the first at 4 (at worst by 0.12 eV, for Br–Zr at 2 Å, or 7.1% of its energy of -1.67 eV). At 24 test geometries of 12 pairs, a much finer grid, exact integrals on the same density, and dropping fewer nearly dependent functions each moved r²SCAN's repulsion by at most 0.004 eV, and at most 0.7%.", "lab_check": "This sort of pair hasn't been checked against measurements, which we have only for pairs of noble gases. Pairs of noble gases missed our check against 26 curves of 14 pairs, which were fitted to the scattering of fast beams between 1954 and 1974, and mostly come from one review (Leonas, Sov. Phys. Usp. 15, 266 (1973)). At the middles of those curves, from 0.4 to 78 eV, r²SCAN's closest approach is off by a mean 5.4% (the mark was 5%, the signed mean is +3.7% and the worst 13%), CCSD(T)'s by 5.4% and the ZBL formula's by 9.7%. In its changes between pairs, of a mean 0.61 Å, r²SCAN is off by 21% (the mark was a third), with the right sign in 219 of the 222 over 0.1 Å.", "free_atoms_in_r²SCAN": {"Fe": {"spin": 4, "highest_filled_level_eV": -4.53}, "Au": {"spin": 1, "highest_filled_level_eV": -6.33}}, "energies_eV": [{"distance_Å": 0.35, "r²SCAN": 7388.3, "LDA": 7369.8, "PBE0": 7384.2, "ωB97M-V": 7388.2, "Hartree–Fock": 7396.1, "MP2": 7391.0, "CCSD(T)": 7392.2, "ZBL": 8072.0, "Kr–C": 7369.5, "Molière": 8307.4}, {"distance_Å": 0.4, "r²SCAN": 5008.4, "LDA": 4994.1, "PBE0": 5005.4, "ωB97M-V": 5008.6, "Hartree–Fock": 5013.0, "ZBL": 5577.8, "Kr–C": 5053.4, "Molière": 5956.7}, {"distance_Å": 0.45, "r²SCAN": 3516.7, "LDA": 3504.9, "PBE0": 3514.5, "ωB97M-V": 3517.3, "Hartree–Fock": 3521.0, "ZBL": 3962.7, "Kr–C": 3557.9, "Molière": 4363.3}, {"distance_Å": 0.5, "r²SCAN": 2537.1, "LDA": 2527.0, "PBE0": 2535.6, "ωB97M-V": 2538.2, "Hartree–Fock": 2542.0, "ZBL": 2879.4, "Kr–C": 2560.3, "Molière": 3246.5}, {"distance_Å": 0.6, "r²SCAN": 1367.2, "LDA": 1359.4, "PBE0": 1366.4, "ωB97M-V": 1368.6, "Hartree–Fock": 1372.0, "ZBL": 1602.1, "Kr–C": 1396.9, "Molière": 1858.1}, {"distance_Å": 0.7, "r²SCAN": 749.8, "LDA": 744.5, "PBE0": 749.6, "ωB97M-V": 751.3, "Hartree–Fock": 753.6, "ZBL": 939.5, "Kr–C": 803.7, "Molière": 1096.8}, {"distance_Å": 0.8, "r²SCAN": 428.9, "LDA": 424.8, "PBE0": 429.0, "ωB97M-V": 430.3, "Hartree–Fock": 432.9, "ZBL": 573.0, "Kr–C": 480.5, "Molière": 661.4}, {"distance_Å": 0.9, "r²SCAN": 255.5, "LDA": 252.1, "PBE0": 255.9, "ωB97M-V": 256.9, "Hartree–Fock": 260.3, "MP2": 256.6, "CCSD(T)": 257.6, "ZBL": 360.4, "Kr–C": 295.5, "Molière": 405.4}, {"distance_Å": 1.0, "r²SCAN": 156.8, "LDA": 153.6, "PBE0": 157.4, "ωB97M-V": 158.2, "Hartree–Fock": 162.6, "MP2": 157.5, "CCSD(T)": 159.0, "ZBL": 232.6, "Kr–C": 185.5, "Molière": 251.5}, {"distance_Å": 1.1, "r²SCAN": 98.46, "LDA": 95.41, "PBE0": 99.24, "ωB97M-V": 99.93, "Hartree–Fock": 105.3, "MP2": 98.65, "CCSD(T)": 100.6, "ZBL": 153.5, "Kr–C": 118.3, "Molière": 157.7}, {"distance_Å": 1.2, "r²SCAN": 62.8, "LDA": 59.88, "PBE0": 63.77, "ωB97M-V": 64.41, "Hartree–Fock": 70.55, "MP2": 62.88, "CCSD(T)": 64.91, "ZBL": 103.3, "Kr–C": 76.34, "Molière": 99.67}, {"distance_Å": 1.3, "r²SCAN": 39.87, "LDA": 37.18, "PBE0": 40.94, "ωB97M-V": 41.67, "Hartree–Fock": 47.56, "MP2": 40.41, "CCSD(T)": 41.99, "ZBL": 70.84, "Kr–C": 49.72, "Molière": 63.44}, {"distance_Å": 1.4, "r²SCAN": 25.21, "LDA": 22.68, "PBE0": 26.31, "ωB97M-V": 27.03, "Hartree–Fock": 31.69, "MP2": 26.02, "CCSD(T)": 27.17, "ZBL": 49.38, "Kr–C": 32.62, "Molière": 40.62}, {"distance_Å": 1.5, "r²SCAN": 15.43, "LDA": 13.47, "PBE0": 16.47, "ωB97M-V": 17.17, "Hartree–Fock": 20.59, "MP2": 16.61, "CCSD(T)": 17.17, "ZBL": 34.94, "Kr–C": 21.54, "Molière": 26.14}, {"distance_Å": 1.6, "r²SCAN": 8.678, "LDA": 7.279, "PBE0": 9.665, "ωB97M-V": 10.36, "Hartree–Fock": 13.22, "MP2": 9.851, "CCSD(T)": 10.25, "ZBL": 25.07, "Kr–C": 14.29, "Molière": 16.9}, {"distance_Å": 1.8, "r²SCAN": 1.491, "LDA": 0.551, "PBE0": 2.35, "ωB97M-V": 2.999, "Hartree–Fock": 5.013, "MP2": 2.461, "CCSD(T)": 2.763, "ZBL": 13.37, "Kr–C": 6.371, "Molière": 7.142}, {"distance_Å": 2.0, "r²SCAN": -1.397, "LDA": -2.071, "PBE0": -0.677, "ωB97M-V": -0.08, "Hartree–Fock": 1.333, "MP2": -0.696, "CCSD(T)": -0.39, "ZBL": 7.415, "Kr–C": 2.878, "Molière": 3.056}, {"distance_Å": 2.2, "r²SCAN": -2.381, "LDA": -2.866, "PBE0": -1.789, "ωB97M-V": -1.247, "Hartree–Fock": -0.258, "MP2": -1.888, "CCSD(T)": -1.587, "ZBL": 4.239, "Kr–C": 1.313, "Molière": 1.321}], "closest_approach": {"about": "The turning point of a head-on collision with that energy in the centre-of-mass frame, by interpolating each method's energies.", "values": [{"energy_eV": 1, "distance_Å": {"r²SCAN": 1.824, "LDA": 1.778, "PBE0": 1.868, "ωB97M-V": 1.907, "Hartree–Fock": 2.027, "MP2": 1.871, "CCSD(T)": 1.889, "ZBL": 2.753, "Kr–C": 2.27, "Molière": 2.267}, "formulas'_errors_in_%_of_r²SCAN's_distance": {"ZBL": 51.0, "Kr–C": 24.5, "Molière": 24.3}, "of_the_methods_but_Hartree–Fock": {"spread_in_%_of_r²SCAN's_distance": 7.0, "against_ZBL": "all stop the atoms closer together"}}, {"energy_eV": 3, "distance_Å": {"r²SCAN": 1.74, "LDA": 1.704, "PBE0": 1.773, "ωB97M-V": 1.8, "Hartree–Fock": 1.891, "MP2": 1.778, "CCSD(T)": 1.79, "ZBL": 2.328, "Kr–C": 1.989, "Molière": 2.004}, "formulas'_errors_in_%_of_r²SCAN's_distance": {"ZBL": 33.8, "Kr–C": 14.4, "Molière": 15.2}, "of_the_methods_but_Hartree–Fock": {"spread_in_%_of_r²SCAN's_distance": 5.5, "against_ZBL": "all stop the atoms closer together"}}, {"energy_eV": 10, "distance_Å": {"r²SCAN": 1.577, "LDA": 1.551, "PBE0": 1.594, "ωB97M-V": 1.607, "Hartree–Fock": 1.661, "MP2": 1.597, "CCSD(T)": 1.605, "ZBL": 1.897, "Kr–C": 1.688, "Molière": 1.721}, "formulas'_errors_in_%_of_r²SCAN's_distance": {"ZBL": 20.3, "Kr–C": 7.1, "Molière": 9.2}, "of_the_methods_but_Hartree–Fock": {"spread_in_%_of_r²SCAN's_distance": 3.5, "against_ZBL": "all stop the atoms closer together"}}, {"energy_eV": 30, "distance_Å": {"r²SCAN": 1.363, "LDA": 1.344, "PBE0": 1.371, "ωB97M-V": 1.376, "Hartree–Fock": 1.413, "MP2": 1.368, "CCSD(T)": 1.378, "ZBL": 1.545, "Kr–C": 1.42, "Molière": 1.469}, "formulas'_errors_in_%_of_r²SCAN's_distance": {"ZBL": 13.4, "Kr–C": 4.2, "Molière": 7.8}, "of_the_methods_but_Hartree–Fock": {"spread_in_%_of_r²SCAN's_distance": 2.5, "against_ZBL": "all stop the atoms closer together"}}, {"energy_eV": 100, "distance_Å": {"r²SCAN": 1.097, "LDA": 1.09, "PBE0": 1.098, "ωB97M-V": 1.1, "Hartree–Fock": 1.113, "MP2": 1.097, "CCSD(T)": 1.101, "ZBL": 1.208, "Kr–C": 1.138, "Molière": 1.199}, "formulas'_errors_in_%_of_r²SCAN's_distance": {"ZBL": 10.2, "Kr–C": 3.8, "Molière": 9.4}, "of_the_methods_but_Hartree–Fock": {"spread_in_%_of_r²SCAN's_distance": 1.0, "against_ZBL": "all stop the atoms closer together"}}, {"energy_eV": 300, "distance_Å": {"r²SCAN": 0.868, "LDA": 0.866, "PBE0": 0.868, "ωB97M-V": 0.869, "Hartree–Fock": 0.871, "ZBL": 0.941, "Kr–C": 0.897, "Molière": 0.963}, "formulas'_errors_in_%_of_r²SCAN's_distance": {"ZBL": 8.4, "Kr–C": 3.3, "Molière": 10.9}, "of_the_methods_but_Hartree–Fock": {"spread_in_%_of_r²SCAN's_distance": 0.4, "against_ZBL": "all stop the atoms closer together"}}, {"energy_eV": 1000, "distance_Å": {"r²SCAN": 0.651, "LDA": 0.65, "PBE0": 0.651, "ωB97M-V": 0.652, "Hartree–Fock": 0.652, "ZBL": 0.688, "Kr–C": 0.66, "Molière": 0.718}, "formulas'_errors_in_%_of_r²SCAN's_distance": {"ZBL": 5.6, "Kr–C": 1.2, "Molière": 10.2}, "of_the_methods_but_Hartree–Fock": {"spread_in_%_of_r²SCAN's_distance": 0.2, "against_ZBL": "all stop the atoms closer together"}}, {"energy_eV": 3000, "distance_Å": {"r²SCAN": 0.474, "LDA": 0.4735, "PBE0": 0.4739, "ωB97M-V": 0.4741, "Hartree–Fock": 0.4743, "ZBL": 0.4934, "Kr–C": 0.4755, "Molière": 0.514}, "formulas'_errors_in_%_of_r²SCAN's_distance": {"ZBL": 4.1, "Kr–C": 0.3, "Molière": 8.4}, "of_the_methods_but_Hartree–Fock": {"spread_in_%_of_r²SCAN's_distance": 0.1, "against_ZBL": "all stop the atoms closer together"}}]}, "momentum_transfer_cross_section": {"about": "The classical scattering integral of 1 − cos θ over the impact area, at that energy in the centre-of-mass frame, by our own quadrature. A calculated curve counts only where it's positive, so the pair's attraction is left out. The nuclear stopping is the energy that the moving atom loses to one at rest, integrated over the impact area, and so is that area times half its loss in a head-on collision. It's for the elements' mean masses, and leaves out electronic stopping.", "values": [{"energy_eV": 100, "area_Å²": {"r²SCAN": 4.37, "LDA": 4.3, "PBE0": 4.39, "ωB97M-V": 4.41, "Hartree–Fock": 4.57, "MP2": 4.37, "CCSD(T)": 4.42, "ZBL": 5.31, "Kr–C": 4.66, "Molière": 5.1}, "formulas'_errors_in_%_of_r²SCAN's_area": {"ZBL": 21.5, "Kr–C": 6.5, "Molière": 16.6}, "nuclear_stopping": {"Fe on Au": {"energy_in_the_laboratory_eV": 128, "eV_Å²": {"r²SCAN": 193.0, "ZBL": 235.0}}, "Au on Fe": {"energy_in_the_laboratory_eV": 453, "eV_Å²": {"r²SCAN": 681.0, "ZBL": 828.0}}}}, {"energy_eV": 300, "area_Å²": {"r²SCAN": 2.79, "LDA": 2.77, "PBE0": 2.79, "ωB97M-V": 2.79, "Hartree–Fock": 2.82, "ZBL": 3.29, "Kr–C": 2.97, "Molière": 3.38}, "formulas'_errors_in_%_of_r²SCAN's_area": {"ZBL": 18.1, "Kr–C": 6.8, "Molière": 21.3}, "nuclear_stopping": {"Fe on Au": {"energy_in_the_laboratory_eV": 385, "eV_Å²": {"r²SCAN": 369.0, "ZBL": 436.0}}, "Au on Fe": {"energy_in_the_laboratory_eV": 1358, "eV_Å²": {"r²SCAN": 1300.0, "ZBL": 1540.0}}}}, {"energy_eV": 1000, "area_Å²": {"r²SCAN": 1.6, "LDA": 1.59, "PBE0": 1.6, "ωB97M-V": 1.6, "Hartree–Fock": 1.6, "ZBL": 1.82, "Kr–C": 1.67, "Molière": 1.96}, "formulas'_errors_in_%_of_r²SCAN's_area": {"ZBL": 13.8, "Kr–C": 4.4, "Molière": 22.9}, "nuclear_stopping": {"Fe on Au": {"energy_in_the_laboratory_eV": 1284, "eV_Å²": {"r²SCAN": 706.0, "ZBL": 803.0}}, "Au on Fe": {"energy_in_the_laboratory_eV": 4527, "eV_Å²": {"r²SCAN": 2490.0, "ZBL": 2830.0}}}}, {"energy_eV": 3000, "area_Å²": {"r²SCAN": 0.893, "LDA": 0.891, "PBE0": 0.892, "ωB97M-V": 0.893, "Hartree–Fock": 0.893, "ZBL": 0.974, "Kr–C": 0.901, "Molière": 1.07}, "formulas'_errors_in_%_of_r²SCAN's_area": {"ZBL": 9.1, "Kr–C": 1.0, "Molière": 19.5}, "nuclear_stopping": {"Fe on Au": {"energy_in_the_laboratory_eV": 3851, "eV_Å²": {"r²SCAN": 1180.0, "ZBL": 1290.0}}, "Au on Fe": {"energy_in_the_laboratory_eV": 13581, "eV_Å²": {"r²SCAN": 4170.0, "ZBL": 4550.0}}}}]}, "electronic_states": {"about": "In r²SCAN. The screening is the energy as a share of the bare nuclei's repulsion. The spin is the excess of electrons with one spin over those with the other, or 2S. Where S² is well over S(S + 1), the determinant mixes several spin states, and its spin needn't be the true ground state's. Other methods' spins are given where their lowest configuration's differs. A dipole is positive if the second atom's end is. The next configuration's energy is over the lowest's, and is given only where one that was run lies within 1 eV. It has to differ in its numbers of σ, π, δ or φ electrons, or of doubly filled orbitals.", "values": [{"distance_Å": 0.35, "screening": 0.0874, "electrons": "37 σ, 44 π, 20 δ, 4 φ", "spin": 1, "S²": 0.75, "highest_filled_level_eV": -3.99, "dipole_D": 0.9, "starts_tried": 4}, {"distance_Å": 0.4, "screening": 0.0677, "electrons": "37 σ, 44 π, 20 δ, 4 φ", "spin": 1, "S²": 0.76, "highest_filled_level_eV": -5.0, "dipole_D": 2.37, "starts_tried": 6}, {"distance_Å": 0.45, "screening": 0.0535, "electrons": "37 σ, 44 π, 20 δ, 4 φ", "spin": 1, "S²": 0.76, "highest_filled_level_eV": -5.05, "dipole_D": 3.16, "starts_tried": 7}, {"distance_Å": 0.5, "screening": 0.0429, "electrons": "37 σ, 44 π, 20 δ, 4 φ", "spin": 1, "S²": 0.76, "highest_filled_level_eV": -5.03, "dipole_D": 3.24, "starts_tried": 9}, {"distance_Å": 0.6, "screening": 0.0277, "electrons": "39 σ, 42 π, 20 δ, 4 φ", "spin": 3, "S²": 3.76, "highest_filled_level_eV": -4.84, "dipole_D": -0.78, "spin_in_other_methods": {"LDA": 1}, "next_configuration_eV": 0.13, "starts_tried": 14}, {"distance_Å": 0.7, "screening": 0.0177, "electrons": "39 σ, 42 π, 20 δ, 4 φ", "spin": 3, "S²": 3.76, "highest_filled_level_eV": -4.43, "dipole_D": 0.5, "next_configuration_eV": 0.32, "starts_tried": 13}, {"distance_Å": 0.8, "screening": 0.0116, "electrons": "39 σ, 42 π, 20 δ, 4 φ", "spin": 3, "S²": 3.76, "highest_filled_level_eV": -4.35, "dipole_D": 0.98, "next_configuration_eV": 0.38, "starts_tried": 16}, {"distance_Å": 0.9, "screening": 0.00777, "electrons": "39 σ, 42 π, 20 δ, 4 φ", "spin": 3, "S²": 3.76, "highest_filled_level_eV": -4.41, "dipole_D": 1.4, "next_configuration_eV": 0.52, "starts_tried": 13}, {"distance_Å": 1.0, "screening": 0.0053, "electrons": "39 σ, 42 π, 20 δ, 4 φ", "spin": 3, "S²": 3.76, "highest_filled_level_eV": -4.52, "dipole_D": 1.81, "next_configuration_eV": 0.78, "starts_tried": 13}, {"distance_Å": 1.1, "screening": 0.00366, "electrons": "39 σ, 42 π, 20 δ, 4 φ", "spin": 3, "S²": 3.76, "highest_filled_level_eV": -4.53, "dipole_D": 2.37, "next_configuration_eV": 0.93, "starts_tried": 15}, {"distance_Å": 1.2, "screening": 0.00255, "electrons": "39 σ, 42 π, 20 δ, 4 φ", "spin": 3, "S²": 3.75, "highest_filled_level_eV": -4.19, "dipole_D": 2.71, "next_configuration_eV": 0.59, "starts_tried": 17}, {"distance_Å": 1.3, "screening": 0.00175, "electrons": "39 σ, 42 π, 20 δ, 4 φ", "spin": 3, "S²": 3.76, "highest_filled_level_eV": -3.91, "dipole_D": 1.05, "spin_in_other_methods": {"Hartree–Fock": 5}, "next_configuration_eV": 0.95, "starts_tried": 17}, {"distance_Å": 1.4, "screening": 0.00119, "electrons": "39 σ, 42 π, 20 δ, 4 φ", "spin": 3, "S²": 3.76, "highest_filled_level_eV": -3.33, "dipole_D": 0.43, "spin_in_other_methods": {"Hartree–Fock": 5}, "next_configuration_eV": 0.41, "starts_tried": 20}, {"distance_Å": 1.5, "screening": 0.000783, "electrons": "40 σ, 42 π, 19 δ, 4 φ", "spin": 5, "S²": 8.77, "highest_filled_level_eV": -3.6, "dipole_D": 0.3, "spin_in_other_methods": {"LDA": 3, "ωB97M-V": 3}, "next_configuration_eV": 0.1, "starts_tried": 21}, {"distance_Å": 1.6, "screening": 0.000469, "electrons": "40 σ, 42 π, 19 δ, 4 φ", "spin": 5, "S²": 8.77, "highest_filled_level_eV": -3.93, "dipole_D": 0.19, "spin_in_other_methods": {"LDA": 3}, "next_configuration_eV": 0.26, "starts_tried": 21}, {"distance_Å": 1.8, "screening": 9.07e-05, "electrons": "40 σ, 42 π, 19 δ, 4 φ", "spin": 5, "S²": 8.78, "highest_filled_level_eV": -4.3, "dipole_D": -0.15, "next_configuration_eV": 0.77, "starts_tried": 17}, {"distance_Å": 2.0, "screening": -9.45e-05, "electrons": "40 σ, 42 π, 19 δ, 4 φ", "spin": 5, "S²": 8.77, "highest_filled_level_eV": -4.56, "dipole_D": -0.58, "next_configuration_eV": 0.32, "starts_tried": 18}, {"distance_Å": 2.2, "screening": -0.000177, "electrons": "40 σ, 42 π, 19 δ, 4 φ", "spin": 5, "S²": 8.77, "highest_filled_level_eV": -4.76, "dipole_D": -1.09, "next_configuration_eV": 0.28, "starts_tried": 20}]}, "convergence_with_the_basis": [{"distance_Å": 0.5, "r²SCAN_eV": {"double_zeta": 2581.8, "triple_zeta": 2537.1, "quadruple_zeta": 2533.5}, "triple_over_quadruple_in_%": 0.1}, {"distance_Å": 0.9, "r²SCAN_eV": {"double_zeta": 261.2, "triple_zeta": 255.5, "quadruple_zeta": 254.4}, "triple_over_quadruple_in_%": 0.4}, {"distance_Å": 1.4, "r²SCAN_eV": {"double_zeta": 25.93, "triple_zeta": 25.21, "quadruple_zeta": 25.12}, "triple_over_quadruple_in_%": 0.4}, {"distance_Å": 1.8, "r²SCAN_eV": {"double_zeta": 1.618, "triple_zeta": 1.491, "quadruple_zeta": 1.482}, "triple_over_quadruple_in_%": 0.6}], "against_VASP": {"about": "How close VASP's PAW files can come. These are other runs than those above: r²SCAN without spin and with Fermi smearing of 0.3 eV, for the pair and its atoms, so that both codes treat spin and occupations alike. The values are free energies. VASP had its PBE-made files, a cubic box of 11 Å and the stated cutoff. Its error is against PySCF with all electrons, and includes those of its frozen cores, its overlapping spheres, its cutoff and its box, and that of PySCF's basis. The box's reached 3.5% in tests with Cs, at 3 eV. VASP's error is given as a percentage only where the all-electron repulsion is over 3 eV. A null is a run that didn't converge or finish, as VASP's may not where its spheres overlap far.", "values": [{"distance_Å": 1.0, "all_electrons_eV": 154.4, "VASP_eV": {"Fe and Au at 400 eV": 65.27, "Fe_pv and Au at 400 eV": 84.63, "Fe_sv_GW and Au_sv_GW at 900 eV": 184.6}, "error_in_%": {"Fe and Au at 400 eV": -57.7, "Fe_pv and Au at 400 eV": -45.2, "Fe_sv_GW and Au_sv_GW at 900 eV": 19.6}}, {"distance_Å": 1.1, "all_electrons_eV": 96.07, "VASP_eV": {"Fe and Au at 400 eV": 41.49, "Fe_pv and Au at 400 eV": 51.51, "Fe_sv_GW and Au_sv_GW at 900 eV": 112.4}, "error_in_%": {"Fe and Au at 400 eV": -56.8, "Fe_pv and Au at 400 eV": -46.4, "Fe_sv_GW and Au_sv_GW at 900 eV": 17.0}}, {"distance_Å": 1.2, "all_electrons_eV": 60.2, "VASP_eV": {"Fe and Au at 400 eV": 28.02, "Fe_pv and Au at 400 eV": 33.72, "Fe_sv_GW and Au_sv_GW at 900 eV": 69.1}, "error_in_%": {"Fe and Au at 400 eV": -53.5, "Fe_pv and Au at 400 eV": -44.0, "Fe_sv_GW and Au_sv_GW at 900 eV": 14.8}}, {"distance_Å": 1.3, "all_electrons_eV": 37.45, "VASP_eV": {"Fe and Au at 400 eV": 19.78, "Fe_pv and Au at 400 eV": 23.46, "Fe_sv_GW and Au_sv_GW at 900 eV": 41.67}, "error_in_%": {"Fe and Au at 400 eV": -47.2, "Fe_pv and Au at 400 eV": -37.3, "Fe_sv_GW and Au_sv_GW at 900 eV": 11.3}}, {"distance_Å": 1.4, "all_electrons_eV": 22.88, "VASP_eV": {"Fe and Au at 400 eV": 13.96, "Fe_pv and Au at 400 eV": 16.56, "Fe_sv_GW and Au_sv_GW at 900 eV": 24.61}, "error_in_%": {"Fe and Au at 400 eV": -39.0, "Fe_pv and Au at 400 eV": -27.6, "Fe_sv_GW and Au_sv_GW at 900 eV": 7.6}}, {"distance_Å": 1.5, "all_electrons_eV": 13.45, "VASP_eV": {"Fe and Au at 400 eV": 9.376, "Fe_pv and Au at 400 eV": 11.22, "Fe_sv_GW and Au_sv_GW at 900 eV": 14.13}, "error_in_%": {"Fe and Au at 400 eV": -30.3, "Fe_pv and Au at 400 eV": -16.6, "Fe_sv_GW and Au_sv_GW at 900 eV": 5.1}}, {"distance_Å": 1.6, "all_electrons_eV": 7.287, "VASP_eV": {"Fe and Au at 400 eV": 5.661, "Fe_pv and Au at 400 eV": 6.864, "Fe_sv_GW and Au_sv_GW at 900 eV": 7.572}, "error_in_%": {"Fe and Au at 400 eV": -22.3, "Fe_pv and Au at 400 eV": -5.8, "Fe_sv_GW and Au_sv_GW at 900 eV": 3.9}}, {"distance_Å": 1.8, "all_electrons_eV": 0.656, "VASP_eV": {"Fe and Au at 400 eV": 0.512, "Fe_pv and Au at 400 eV": 0.849, "Fe_sv_GW and Au_sv_GW at 900 eV": 0.722}}, {"distance_Å": 2.0, "all_electrons_eV": -1.982, "VASP_eV": {"Fe and Au at 400 eV": -1.967, "Fe_pv and Au at 400 eV": -1.916, "Fe_sv_GW and Au_sv_GW at 900 eV": -1.955}}, {"distance_Å": 2.2, "all_electrons_eV": -2.813, "VASP_eV": {"Fe and Au at 400 eV": -2.786, "Fe_pv and Au at 400 eV": -2.782, "Fe_sv_GW and Au_sv_GW at 900 eV": -2.79}}]}, "run_times": ["a free atom's levels in PySCF, in r²SCAN and then Hartree–Fock, to choose its frozen core, 2 runs (1 atoms): 9 to 28 s each on 16 vCPUs (AMD EPYC).", "all-electron runs of a free atom in PySCF: a search of its configurations in r²SCAN, and then LDA, PBE0, ωB97M-V, Hartree–Fock, MP2 and CCSD(T), 2 runs (1 atoms): 88 to 216 s each on 16 vCPUs (AMD EPYC).", "all-electron runs of the pair at each distance in PySCF: a search of its configurations in r²SCAN, and then LDA, PBE0, ωB97M-V, Hartree–Fock, MP2 and CCSD(T) (2 atoms): 7,708 s on 32 vCPUs (AMD EPYC).", "a search of the pair's configurations, in all-electron Hartree–Fock in PySCF (2 atoms): 4,689 s on 32 vCPUs (AMD EPYC).", "all-electron runs of a free atom in PySCF, from each high-spin filling of its s and d orbitals: r²SCAN, LDA, PBE0, ωB97M-V, Hartree–Fock, MP2 and CCSD(T), 2 runs (1 atoms): 106 to 109 s each on 16 vCPUs (AMD EPYC).", "all-electron r²SCAN single points without spin in PySCF, of the pair and its atoms (2 atoms): 361 s on 16 vCPUs (AMD EPYC)."]}